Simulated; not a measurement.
{"formula": "GdNHBr", "space_group": "P6_3mc", "property": "relaxed structure and formation energy", "method": {"name": "r²SCAN+rVV10", "program": "dft", "known_error": "On layered crystals in our tests, it missed measured formation enthalpies by 0.08 eV per atom and volumes by 1.9% on average. Its competing phases and elements may have used any of our builds. Put on one zero, their energies agreed within 0.13 meV per atom in nine of ten, but about one magnetic run in fifty ended in another state."}, "notes": ["A learned potential took the relaxation's first steps, and DFT finished it. No distortion of lower symmetry was looked for, except any that an order of spins or orbitals brings, so the crystal may be unstable against one.", "The hull is built from a list of measured and predicted phases of these elements, in the same method. Most of those were relaxed by a learned potential and then loosely by DFT, which in a few left the potential's cell as it was.", "The formation energy leaves out zero-point energy, which matters with so much hydrogen, and in our tests those of compounds rich in N–H bonds lay 0.06 to 0.19 eV per atom below their measured enthalpies.", "Our list of phases has no other structure of this formula, so none was compared.", "Its gap is called direct or indirect in the zone of the magnetic cell, which is 4 times as large as the crystal's primitive cell and folds its bands.", "The gap in r²SCAN+rVV10 is typically 20 to 30% too narrow, by our tests.", "r²SCAN+rVV10 can choose the wrong magnetic order, or give one to a crystal that really has none."], "structure": {"cell": {"a": 3.877, "c": 10.739}, "sites": [["Gd", "2b", "1/3", "2/3", 0], ["N", "2a", 0, 0, 0.0547], ["H", "2a", 0, 0, 0.1503], ["Br", "2b", "1/3", "2/3", 0.3064]], "relaxed_in": "r²SCAN+rVV10", "before_relaxation": {"source": "a calculated one, made by putting other elements into a structure from the Materials Project or the Crystallography Open Database and relaxing it with the learned potential PET-OMat", "space_group": "P6_3mc", "cell": {"a": 3.876, "c": 11.455}, "sites": [["Gd", "2b", "1/3", "2/3", 0], ["N", "2a", 0, 0, 0.0575], ["H", "2a", 0, 0, 0.1482], ["Br", "2b", "1/3", "2/3", 0.3193]]}}, "values": {"formation_energy_eV_per_atom": -1.524, "energy_above_hull_meV_per_atom": 0, "cohesive_energy_eV_per_atom": 4.75, "band_gap_eV": 3.79, "gap_is_direct": true, "least_direct_gap_eV": 3.79, "density_g_per_cm3": 5.99, "volume_Å3_per_atom": 17.47, "magnetic_order": "antiferromagnetic", "kind_of_order_is_decided_in_this_method": true, "net_moment_μB_per_formula_unit": 0.0, "dimensions_of_bonding": 3, "is_polar": true, "nearest_neighbours_Å": {"N–H": 1.03, "Gd–N": 2.31, "H–Br": 2.8}, "neighbours": {"Gd": "3 N at 2.31 Å and 4 Br (3 at 3.05 and 1 at 3.29 Å)", "N": "1 H at 1.03 Å and 3 Gd at 2.31 Å", "H": "1 N at 1.03 Å, facing 3 Br at 2.80 Å (N–H···Br 127°)", "Br": "3 H at 2.80 Å (bonded to other atoms) and 4 Gd (3 at 3.05 and 1 at 3.29 Å)"}, "shortest_distances_of_other_pairs_Å": {"Gd–Gd": 3.88}, "lowest_mixture_of_other_formulas": [{"formula": "Gd(NH3)2Br3", "space_group": "P-1", "share_of_atoms": 0.5, "formation_energy_eV_per_atom": -1.028, "structure_is_by_analogy": true}, {"formula": "GdN", "space_group": "Fm-3m", "share_of_atoms": 0.25, "formation_energy_eV_per_atom": -1.862, "structure_is_from": "the Materials Project"}, {"formula": "Gd2NBr3", "space_group": "P-1", "share_of_atoms": 0.25, "formation_energy_eV_per_atom": -2.104, "structure_is_from": "the Materials Project"}], "energy_above_that_mixture_meV_per_atom": -19}, "notes_on_the_results": {"notes": ["Through its 3 N and 4 Br, Gd shares edges with 6 Gd, and corners with 6 Gd.", "The crystal's strongest bonds, judged by their lengths, formed layers before its relaxation, and now form a three-dimensional network. A bond that joins them, Gd–Br, has shortened from 3.66 to 3.29 Å.", "The formation energy is relative to ferromagnetic hcp Gd, N₂ molecules, H₂ molecules and solid Br₂."]}, "run_times": {"relaxation_and_ground_state": ["r²SCAN+rVV10 single point, 12 runs (spin-polarised): from 7 s (8 atoms, 50 k-points, light settings) to 33 s (32 atoms, 24 k-points, light settings) on 4 vCPUs, summing to 3.5 min.", "r²SCAN+rVV10 single point (32 atoms, 144 k-points, spin-polarised): 26 s on 16 vCPUs (AMD EPYC).", "r²SCAN+rVV10 single point (16 atoms, 288 k-points, spin-polarised): 4 s on one H100 GPU.", "r²SCAN+rVV10 relaxation (8 atoms, 72 k-points, spin-polarised, 8 steps): 28 s on 4 vCPUs (Intel Xeon 6975P-C).", "r²SCAN+rVV10 single point with band energies (32 atoms, 144 k-points, bands at 42 k-points, spin-polarised): 81 s on 16 vCPUs (AMD EPYC).", "r²SCAN+rVV10 single point with band energies (32 atoms, 144 k-points, bands at 8 k-points, spin-polarised): 3.2 min on 4 vCPUs (Intel Xeon 6975P-C).", "Together these used 57 vCPU-minutes and 4 s of an H100."]}}